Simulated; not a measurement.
{"formula": "Ca5Sb2", "space_group": "C2/c", "property": "Mössbauer parameters", "of": {"nucleus": "121Sb"}, "method": {"name": "r²SCAN+rVV10", "program": "dft", "known_error": "In our tests its isomer shifts missed 16 measured ones by 0.5 mm/s on average, and its quadrupole couplings missed 83 measured ones of various elements, three of them Sb's, by 10% in the median."}, "notes": ["The parameters are for atoms at rest. Velocities are for the γ ray of 37.13 keV. The coupling is eQVzz, for the ground level's tabulated quadrupole moment Q of −543 mb (Stone, IAEA, INDC(NDS)-0833, 2021).", "The hyperfine field rests on the calculated magnetic order, leaves out its orbital and dipolar parts, and isn't given as a value. At Sb in Pd₂MnSb it was 15% too large (Phys. Rev. C 13, OSTI 7362589).", "The isomer shift is against InSb, from the density at the nucleus by a straight line that is fitted to the measured shifts of 16 sites. In our tests that line put InSb itself at +0.47 mm/s, and not at zero. How well it ranks similar crystals hasn't been tested.", "Spin–orbit coupling is left out, which can move the gradients at and beside Sb. In our tests it moved some heavy elements' by next to nothing, and Bi's in Bi₂Se₃ by over half.", "The gradients are those of the magnetic state, whose order, uneven filling of the orbitals or slight distortion can give a site a gradient or an asymmetry that the structure's symmetry forbids."], "caution": "The crystal's structure or ground state is in some doubt; see the notes after the results.", "structure": {"cell": {"a": 16.762, "b": 6.779, "c": 8.345, "beta": 96.94}, "sites": [["Ca", "4e", 0, 0.113, 0.25], ["Ca", "8f", 0.0923, 0.3731, 0.9249], ["Ca", "8f", 0.2231, 0.0753, 0.3208], ["Sb", "8f", 0.1043, 0.1917, 0.5805]], "relaxed_in": "r²SCAN+rVV10", "starting_structure": "a guess, made by putting other elements into a known structure and scaling its cell"}, "values": {"sites": {"Sb": {"isomer_shift_mm_per_s": 1.25, "quadrupole_coupling_mm_per_s": -2.95, "Vzz_1e21_V_per_m2": 6.74, "asymmetry": 0.72, "Vzz_axis": "at 84° to its shortest bond (to Ca)", "contact_hyperfine_field_T": null}}}, "ground_state": {"method": "r²SCAN+rVV10", "program": "dft", "energy_above_hull_meV_per_atom": 85, "magnetic_order": "ferromagnetic", "kind_of_order_is_decided_in_this_method": false}, "notes_on_the_results": {"notes": ["At Sb the calculation gives a contact hyperfine field of +17.9 T, counted as positive along the crystal's net spin moment.", "By Löwdin's projections, Sb's valence shell holds 1.57 s and 4.24 p electrons, of which the p orbital along the axis of Vzz holds 1.39 electrons, and the two across it 1.43 each on average. These counts move charge from anions to cations, so they compare only between sites with like neighbours, and to about 0.03 electron. In our tests an imbalance of under 0.2 electron followed the gradient poorly. In a few test crystals an s electron was worth about −19 mm/s of shift, and a p electron +1.", "The remaining notes are on the crystal's structure and ground state.", "The magnetic order is undecided, since a rougher run with opposed spins, which are slight within the atomic spheres, ended near or below parallel spins and wasn't followed up. DFT often gives a metal weak moments that the real one lacks, so this one's may not be real."]}, "run_times": {"this_property": ["r²SCAN+rVV10 single point with electric field gradients, 2 runs (14 atoms, spin-polarised): 78 s (216 k-points) and 2.3 min (480 k-points) on 16 vCPUs (AMD EPYC).", "r²SCAN+rVV10 single point (14 atoms, 216 k-points, spin-polarised): 82 s on 16 vCPUs (AMD EPYC).", "Together these used 79 vCPU-minutes."]}}